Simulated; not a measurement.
{"material": "amorphous Si₃₅N₃₃H₂₁C₁₁ at 2.278 g/cm³", "nominal_atomic_percent": {"C": 11.0, "H": 21.0, "N": 33.0, "Si": 35.0}, "how_its_cells_were_made": "Learned potentials (NEPs) cooled 6 melts of about 118 atoms (starting temperature 3700 to 4000 K) at 8 to 8.8 K/ps, at the stated density. Of several coolings of each, the amorphous one of lowest energy was annealed by the learned potential PET-MAD. The amorphous ones were 2 from NEP89 and 4 from the NEP fitted to PBEsol. VASP, in r²SCAN+rVV10 without spin, then relaxed each glass's atoms at 0 K. Springs hindered gas molecules from forming while it was hot. The density is an input. So fast a quench leaves far more dangling bonds than a real film has, and the composition may really crystallise or unmix.", "cell": "Number 4 of 6. One cell's values scatter about the glass's.", "atoms_in_the_cell": {"C": 13, "H": 24, "N": 38, "Si": 41}, "structure": {"method": "A learned potential's quench, last relaxed in r²SCAN+rVV10 by our DFT code.", "cubic_cell_side_angstrom": 11.076, "positions_angstrom": {"C": [[9.05, 10.09, 1.52], [6.88, 4.4, 3.02], [3.22, 10.71, 0.94], [9.62, 1.93, 1.01], [10.63, 0.45, 7.36], [6.39, 3.52, 3.72], [4.55, 10.33, 1.16], [9.39, 1.39, 7.08], [1.27, 8.3, 8.41], [2.54, 0.71, 1.51], [10.56, 7.07, 1.73], [2.39, 5.43, 8.51], [0.71, 0.34, 4.39]], "H": [[2.65, 10.1, 0.23], [0.32, 8.09, 8.91], [4.3, 8.93, 3.63], [2.3, 8.56, 1.84], [0.27, 2.25, 2.01], [1.52, 9.36, 8.54], [8.66, 9.2, 1.02], [0.43, 7.5, 2.06], [10.32, 10.76, 8.08], [2.78, 1.2, 7.39], [7.0, 9.9, 10.92], [4.9, 9.49, 0.56], [4.48, 7.42, 1.38], [5.64, 1.0, 10.27], [0.89, 10.65, 3.62], [2.97, 2.44, 9.92], [10.14, 10.04, 1.54], [1.66, 0.89, 4.45], [8.03, 7.13, 10.64], [1.83, 10.28, 6.54], [6.24, 7.6, 4.13], [1.48, 0.82, 1.32], [10.12, 7.73, 0.97], [0.33, 1.02, 7.88]], "N": [[7.07, 3.42, 10.89], [4.89, 1.14, 3.25], [2.95, 3.29, 3.06], [2.62, 4.37, 0.5], [2.68, 7.45, 5.86], [6.6, 1.28, 5.68], [6.94, 0.94, 1.36], [10.85, 8.91, 5.98], [9.34, 3.16, 9.59], [0.51, 4.51, 2.39], [5.61, 6.7, 6.53], [6.8, 8.4, 8.27], [10.04, 5.81, 4.38], [10.57, 2.96, 4.8], [2.65, 6.17, 2.81], [0.23, 3.68, 7.65], [4.78, 4.22, 9.69], [4.14, 5.16, 4.94], [1.67, 4.72, 5.16], [4.09, 2.52, 5.45], [0.1, 6.28, 6.78], [2.49, 6.93, 10.81], [4.63, 2.58, 0.95], [7.1, 2.64, 8.03], [8.13, 0.67, 9.94], [8.96, 0.41, 4.19], [6.66, 10.03, 3.34], [5.27, 9.24, 5.99], [8.97, 8.5, 3.98], [10.43, 1.88, 2.21], [8.99, 4.84, 1.05], [0.2, 4.98, 10.51], [4.09, 8.0, 8.43], [6.33, 11.03, 8.06], [8.52, 7.15, 6.47], [8.91, 4.36, 6.56], [8.06, 9.93, 6.21], [7.13, 5.4, 8.43]], "Si": [[6.57, 10.84, 9.8], [5.23, 5.06, 6.31], [10.37, 1.41, 3.83], [10.71, 3.97, 9.24], [6.64, 6.83, 0.09], [5.47, 8.55, 9.48], [6.03, 1.48, 7.34], [1.9, 5.36, 10.37], [5.76, 11.07, 2.27], [8.22, 0.54, 5.74], [8.51, 1.86, 8.74], [10.03, 3.04, 6.46], [7.06, 6.91, 7.49], [7.72, 5.7, 1.98], [0.05, 4.46, 4.08], [9.6, 5.89, 6.08], [10.61, 5.32, 1.14], [2.23, 4.56, 2.16], [6.59, 9.66, 7.09], [1.2, 5.01, 7.08], [3.94, 4.38, 8.17], [3.22, 3.74, 4.67], [5.56, 2.04, 4.53], [8.78, 3.31, 0.26], [9.11, 8.64, 5.71], [4.35, 7.89, 6.69], [0.46, 10.55, 6.01], [0.95, 7.82, 6.65], [2.82, 6.21, 4.6], [2.67, 7.31, 9.08], [3.01, 7.33, 1.44], [6.4, 4.83, 9.98], [3.76, 3.34, 10.8], [8.41, 10.03, 3.27], [9.34, 6.97, 3.2], [5.64, 8.95, 4.26], [7.29, 4.15, 7.22], [6.17, 2.14, 0.47], [3.84, 2.23, 7.18], [8.54, 0.58, 0.62], [3.65, 1.88, 2.26]]}}, "density": {"method": "It's an input.", "g_per_cm3": 2.28}, "pressure": {"method": "The static pressure at that density, in r²SCAN+rVV10 by our DFT code.", "known_error": "It was within 1.5 GPa of VASP's in 19 films. It depends on the quench, and isn't a prediction of a deposited film's stress.", "gpa": -3.4}, "thermal_conductivity": {"method": "Calculated by the harmonic theory of Allen and Feldman, in r²SCAN+rVV10 without spin, by our plane-wave PAW DFT code. That relaxed the cell's atoms again at its volume, to 0.003 eV/Å, and found its force constants by perturbation theory, at 500 eV and the k-point (¼, ¼, ¼). They were interpolated to 4×4×4 wavevectors, with the long-ranged forces of the Born charges. A mode's diffusivity sums its couplings to the others by the heat flux, and we gave that sum's delta function a Gaussian's standard deviation of 1.8 meV, which is four spacings of the lower half of the modes. The modes have Bose–Einstein statistics, and the structure is frozen at every temperature. Anharmonicity, the long free paths of sound waves, any electrons' heat and a film's interfaces are left out.", "known_error": "It failed its check, and can read far too low. For 17 films of silicon nitride, silicon and carbon at room temperature, it gave a median 0.7 of the measured value, and 0.4 to 1.0 for eight in ten. It told them apart no better than one constant does. Hydrogenated silicon came out at a third of the measured value, and a bulk diamond-like carbon at under a tenth. Three carbon films read 0.8 to 1.5 at room temperature, and 0.4 to 0.9 at 100 K.", "cautions": ["Some of these results are doubtful; see the notes after them."], "at_300_k_w_per_m_k": 0.888, "along_x_y_and_z_at_300_k_w_per_m_k": [0.765, 0.886, 1.01], "by_temperature_w_per_m_k": {"100 K": 0.355, "150 K": 0.55, "200 K": 0.696, "250 K": 0.805, "300 K": 0.888, "400 K": 0.999, "500 K": 1.07, "600 K": 1.11}, "notes_on_the_results": {"cautions": ["In this cell, halving or doubling the Gaussian changes the value at 100 K by 12%."]}}, "dielectric_response": {"method": "Perturbation theory in r²SCAN+rVV10 by our DFT code, on a shifted 2×2×2 mesh, with the ions' part from the harmonic modes at Γ. One soft mode can dominate that part in a cell.", "known_error": "These weren't checked against measurements, and defect levels in a quenched cell's gap can inflate them. In 16 cells the electronic constant was a median 7% above that of a method in VASP, and the static one 11%.", "electronic_dielectric_constant": 4.46, "static_dielectric_constant": 8.02, "mean_born_charges_e": {"C": -1.15, "H": -0.18, "N": -2.51, "Si": 2.79}}, "run_times": ["r²SCAN+rVV10 relaxation, perturbation theory with a field and Allen–Feldman sums in our DFT code (116 atoms): 837 s on 16 vCPUs (AMD EPYC)."]}